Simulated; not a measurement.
{"formula": "Ag7CuF12", "space_group": "R-3", "property": "magnetic moments under pressure", "method": {"name": "r²SCAN, from cells of slightly less and more volume with the shape and atoms relaxed, at 0 K", "program": "dft", "known_error": "In our tests of r²SCAN on three strongly magnetic metals, the net moment's fall with pressure was within 12% of the measured one in two of them, but three times too small in YFe₂, and in 29 crystals whose d ln m/d ln V was 1 or more, another meta-GGA found no magnetic order in half, and typically differed by a factor of two in the rest."}, "notes": ["The remaining notes are on the crystal's structure and ground state.", "Without a U, r²SCAN can turn an insulating oxide or halide with moments into a metal.", "r²SCAN can give a metal moments that are too large, or that the real one lacks, and can choose the wrong order."], "caution": "Some of these results are doubtful; see the notes after them.", "values": {"log_moment_slope_with_log_volume": -0.02, "hydrostatic_bulk_modulus_GPa": 48.8}, "structure": {"cell": {"a": 12.592, "c": 6.234}, "sites": [["Ag", "3a", 0, 0, 0], ["Ag", "18f", 0.025, 0.4426, 0.1819], ["Cu", "3b", 0, 0, 0.5], ["F", "18f", 0.0167, 0.4259, 0.687], ["F", "18f", 0.0449, 0.9045, 0.3213]], "relaxed_in": "r²SCAN", "starting_structure": "a calculated one from the Alexandria database"}, "ground_state": {"method": "r²SCAN", "program": "dft", "energy_above_hull_meV_per_atom": 73, "magnetic_order": "ferromagnetic"}, "notes_on_the_results": {"notes": ["With 2% less and more volume (steps of 0.02 in ln V), and the shape and atoms relaxed, in the same magnetic order, the pressure changes by +1.03 and −0.93 GPa, which is a bulk modulus of 48.8 GPa. Each 1% of volume changes a by 0.10% and c by 0.81%.", "The integral of the spin density's size, which is 0.22 μB per atom, changes by +0.04% when squeezed and by −0.03% when stretched, so d ln m/d ln V is −0.02. The net moment doesn't change.", "Its elastic constants didn't settle whether the structure is mechanically stable, and these results are for it with its symmetry kept.", "The remaining notes are on the crystal's structure and ground state.", "The Cu ions lie on a symmetry axis and, by a rough count from the net moment, may have their d level partly filled. Uniform strains that split it led to no clearly lower state, but no run started from a Jahn–Teller distortion that alternates from ion to ion. So r²SCAN could have missed a gap that needs such a distortion, or an order of the orbitals or charges."]}, "run_times": {"this_property": ["r²SCAN relaxation in a fixed cell, 7 runs (20 atoms, 320 k-points, spin-polarised): from 39 s (2 steps) to 95 s (5 steps) on 16 vCPUs (AMD EPYC), summing to 6.7 min."]}}